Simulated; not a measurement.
{"formula": "TiFeP", "space_group": "Pnma", "property": "magnetic ground state among collinear orders", "method": {"name": "r²SCAN", "program": "dft", "known_error": "On metals of V to Ni other than oxides and halides in our tests, it told rightly whether a magnet has a net moment or is an antiferromagnet in 82 of 96, made strong magnets' net moments 14% too large on average, and gave moments to 13 of 22 that have no magnetic order."}, "notes": ["The moments are spins alone, and a site's is that within a sphere whose radius is about 0.4 of its atom's shortest bond.", "r²SCAN puts the magnetic metals Cr, Fe and Co too low in energy beside many of their compounds, so one that has been made can seem unstable, most of all where that element is among its competing phases.", "r²SCAN can give a metal moments that are too large, or that the real one lacks, and can choose the wrong order."], "caution": "Some of these results are doubtful; see the notes after them.", "values": {"magnetic_order": "antiferromagnetic", "kind_of_order_is_decided_in_this_method": true, "net_moment_μB_per_formula_unit": 0.0, "site_moments_μB": {"Fe": [2.05, -2.05]}, "list_of_orders": [{"order": "the ground state's order (spins opposed in none of the Fe–Fe pairs at 2.55 Å and all at 4.07 Å)", "energy_meV_per_magnetic_atom": -96}, {"order": "spins opposed in none of the Fe–Fe pairs at 2.55 Å and half at 4.07 Å", "energy_meV_per_magnetic_atom": -68}, {"order": "spins opposed in all of the Fe–Fe pairs at 2.55 Å and all at 4.07 Å", "energy_meV_per_magnetic_atom": -12.1}, {"order": "parallel spins", "energy_meV_per_magnetic_atom": 0}]}, "structure": {"cell": {"a": 6.114, "b": 3.433, "c": 7.189}, "sites": [["Ti", "4c", 0.0344, 0.25, 0.1692], ["Fe", "4c", 0.1355, 0.25, 0.5635], ["P", "4c", 0.2604, 0.25, 0.8689]], "relaxed_in": "r²SCAN", "starting_structure": "a calculated one from the Materials Project"}, "ground_state": {"method": "r²SCAN", "program": "dft", "energy_above_hull_meV_per_atom": 16}, "notes_on_the_results": {"notes": ["By their coarse meshes of k-points, the list's energies can be several meV off.", "The crystal lies 16 meV per atom above another structure of this formula, one from the Materials Project in space group P-62m.", "Spins are parallel out to 3.43 Å, and opposed in all of the Fe–Fe pairs at 4.07 Å and in all at 4.22 Å. The spins form (100) layers 1.4 to 1.7 Å apart, two up and two down.", "This is the lowest state found from 26 collinear starts. The list's distances and energies, per Fe, are from rougher runs with fewer k-points, on one structure close to the final one. With the two compared states relaxed and with the full k-points, this state lies 52 meV per Fe below parallel spins. The list leaves out further states, from +5.7 up."]}}